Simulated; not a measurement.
{"material": "amorphous Si₅₀B₃₅P₁₅ oxide", "nominal_atomic_percent": {"B": 12.07, "O": 65.52, "P": 5.17, "Si": 17.24}, "how_its_cells_were_made": "The learned potential PET-MAD-S 1.6 cooled 6 melts of about 100 atoms (starting temperature 4200 to 4500 K) at 120 K/ps, with its pressure corrected to DFT's, to 45% of their starting temperature, and then to 300 K in a few ps. VASP, in r²SCAN+rVV10 without spin, then relaxed each glass's atoms and volume at 0 K. Springs kept the hot anions from pairing. So fast a quench leaves more disorder than a real glass has, and the composition may really crystallise or unmix.", "caution": "Some of these results are doubtful; see the notes after them.", "cells": 6, "density": {"method": "The volume that VASP's r²SCAN+rVV10 gave after the learned potential's quench.", "known_error": "It was 4% from the measured density (root mean square) in 45 oxide glasses and dense films.", "g_per_cm3": 2.19}, "thermal_conductivity": {"method": "Calculated by the harmonic theory of Allen and Feldman, in r²SCAN+rVV10 without spin, by our plane-wave PAW DFT code. That relaxed each cell's atoms again at its volume, to 0.003 eV/Å, and found its force constants by perturbation theory, at 500 eV and Γ. They were interpolated to 4×4×4 wavevectors, with the long-ranged forces of the Born charges. A mode's diffusivity sums its couplings to the others by the heat flux, and we gave that sum's delta function a Gaussian's standard deviation of 1.6 to 1.8 meV, which is four spacings of the lower half of the modes. The modes have Bose–Einstein statistics, and the structure is frozen at every temperature. Anharmonicity, the long free paths of sound waves, any electrons' heat and a film's interfaces are left out.", "known_error": "It usually reads low, and it failed its check on films. For about 55 bulk oxide glasses at room temperature, it gave a median 0.8 of the measured value, and 0.65 to 1.1 for eight in ten. About a quarter of those were measured as diffusivities, which we multiplied by our own heat capacities. For 19 oxide and nitride films the median was 0.8 too, but that range was 0.5 to 1.6, and it predicted the changes between one laboratory's films no better than assuming none. In–Zn and In–Ga–Zn oxides read 0.45 to 0.75, and no oxide of Hf or Zr could be checked. Other temperatures are nearly unchecked, and the cold values can be much lower still, as Si₃N₄'s was at 100 K.", "numerical_tests": "In tests on three to fourteen oxide cells each, other k-points, a higher cutoff or HSE06 moved the value at 300 K by under 2%. Twice the atoms moved Al₂O₃'s by 2%, and SiO₂'s by −1 ± 8%. VASP's force constants, with our own sum, agreed within 3% in two cells.", "cautions": ["Some of these results are doubtful; see the notes after them."], "at_300_k_w_per_m_k": 0.736, "its_standard_error_over_the_cells": 0.02, "by_cell_at_300_k_w_per_m_k": {"1": 0.818, "2": 0.779, "3": 0.76, "4": 0.686, "5": 0.705, "6": 0.664}, "thermal_diffusivity_at_300_k_mm2_per_s": 0.438, "by_temperature_w_per_m_k": {"100 K": 0.366, "150 K": 0.503, "200 K": 0.603, "250 K": 0.677, "300 K": 0.736, "400 K": 0.819, "500 K": 0.875, "600 K": 0.912}, "notes_on_the_results": {"cautions": ["In cell 5, some interpolated modes away from Γ are imaginary, and are left out."]}}, "minimum_thermal_conductivity": {"method": "Cahill and Pohl's formula, for comparison, with the speeds of sound from Voigt's averages of VASP's r²SCAN+rVV10 elastic constants. For those a learned potential proposed how the ions follow a strain.", "known_error": "For about 75 oxides and nitrides, the value at 300 K was a median 1.0 times the measured one, and 0.7 to 1.6 for eight in ten. Such cells' Young's moduli average about a fifth under the measured ones, so the speeds are probably a tenth low.", "longitudinal_and_transverse_speeds_km_per_s": [4.88, 2.95], "at_300_k_w_per_m_k": 0.94, "at_high_temperature_w_per_m_k": 1.0}, "thermodynamics": {"method": "Our harmonic sums over the same r²SCAN+rVV10 modes of our DFT code, at constant volume.", "known_error": "They weren't checked against measurements. They leave out anharmonicity, expansion, the glass transition and the configurational entropy.", "heat_capacity_j_per_g_k": {"100 K": 0.279, "150 K": 0.428, "200 K": 0.557, "250 K": 0.669, "300 K": 0.766, "400 K": 0.919, "500 K": 1.03, "600 K": 1.11}, "vibrational_entropy_at_300_k_j_per_k_and_mole_of_atoms": 13.7, "zero_point_energy_mev_per_atom": 113.0}, "vibrations": {"method": "Our sums over the same harmonic r²SCAN+rVV10 modes and Allen–Feldman diffusivities of our DFT code, with the cells pooled. A participation ratio is 1 where all atoms share a mode's energy equally.", "known_error": "They weren't checked against measurements. In four cells of various glasses, VASP's wavenumbers agreed within about 5 cm⁻¹ (root mean square). So small a cell describes the lowest band poorly, and overstates a localised mode's participation ratio.", "columns": ["per cent of the modes", "their mean diffusivity in mm²/s", "per cent of the conductivity at 300 K", "their mean participation ratio at Γ", "per cent of the infrared intensity at Γ, by the Born charges of every cell"], "by_wavenumber_per_cm": {"0 to 100": [7.2, 0.73, 21.1, 0.42, 0.1], "100 to 200": [10.6, 0.603, 24.9, 0.45, 0.2], "200 to 300": [9.8, 0.513, 18.2, 0.44, 0.5], "300 to 400": [11.0, 0.401, 14.3, 0.45, 2.4], "400 to 500": [10.5, 0.301, 8.9, 0.43, 6.3], "500 to 600": [6.4, 0.253, 3.8, 0.37, 4.0], "600 to 700": [7.2, 0.241, 3.3, 0.27, 3.5], "700 to 800": [5.7, 0.286, 2.5, 0.31, 3.6], "800 to 900": [4.7, 0.133, 0.8, 0.2, 5.0], "900 to 1000": [4.8, 0.09, 0.4, 0.15, 8.7], "1000 to 1100": [6.1, 0.165, 0.7, 0.17, 22.8], "1100 to 1200": [6.1, 0.231, 0.7, 0.2, 15.0], "1200 to 1300": [2.9, 0.159, 0.2, 0.11, 7.2], "1300 to 1400": [3.9, 0.19, 0.2, 0.1, 11.8], "1400 to 1500": [2.5, 0.249, 0.1, 0.08, 7.8], "1500 to 1600": [0.5, 0.092, 0.0, 0.05, 1.0], "2000 to 2100": [0.1, 0.007, 0.0, 0.02, 0.1]}}, "dielectric_response": {"method": "Perturbation theory in r²SCAN+rVV10 by our DFT code, on a shifted 2×2×2 mesh, with the ions' part from the harmonic modes at Γ. One soft mode can dominate that part in a cell, so these are medians over every cell.", "known_error": "These weren't themselves checked against measurements. In 356 oxide cells both constants were a median 2% above those of a method in VASP, whose static constant erred by about 25% against measured oxides. That one was 1.6 to 1.8 times too high for five of nine films with much La or Zr, and only 0.4 to 0.6 of the four highest measured constants, those of Nb₂O₅, SrTa₂O₆, LaLuO₃ and a bismuth borate.", "electronic_dielectric_constant": 2.19, "static_dielectric_constant": 3.99, "mean_born_charges_e": {"B": 2.31, "O": -1.56, "P": 3.45, "Si": 3.29}}, "notes_on_the_results": {"caution": ["In these cells, as last relaxed in r²SCAN+rVV10 by our DFT code, boron has only two neighbours within 2 Å at 1 of 73 sites. The learned potential's fast quench often leaves such atoms, which a real glass needn't have. In r²SCAN+rVV10, cells with them typically have a harmonic mode at 1,800 to 2,100 cm⁻¹, which cells without them lack."]}, "run_times": ["r²SCAN+rVV10 relaxation, perturbation theory with a field and Allen–Feldman sums in our DFT code, 6 runs (96 to 104 atoms): 376 to 562 s each on 16 vCPUs (AMD EPYC)."]}